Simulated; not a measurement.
{"formula": "C2H7N4SBr", "space_group": "P-1", "property": "lattice thermal conductivity", "of": {"temperature_K": 300}, "method": {"name": "the phonons' Boltzmann equation with three-phonon, four-phonon and isotope scattering, and wave-like tunnelling between branches, on forces from r²SCAN+rVV10", "program": "The DFT code, phono3py 4.13 and FourPhonon 1.3, with our own scripts for the force constants", "known_error": "In our tests near 300 K, some in PBEsol, crystals that were too anharmonic for this method or had imaginary modes came out at 0.3 to 4 times the measured value."}, "notes": ["Wavevectors q are in the reciprocal axes of the conventional cell.", "The remaining notes are on the crystal's structure and ground state.", "In a crystal of molecules, the gap in r²SCAN+rVV10 was typically 35 to 45% narrower than by G₀W₀ in our tests."], "caution": "Some of these results are doubtful; see the notes after them.", "structure": {"cell": {"a": 4.656, "b": 7.744, "c": 9.314, "alpha": 93.19, "beta": 91.52, "gamma": 103.93}, "sites": [["C", "2i", 0.0501, 0.1399, 0.2369], ["C", "2i", 0.2211, 0.6463, 0.6583], ["H", "2i", 0.058, 0.3871, 0.1754], ["H", "2i", 0.0061, 0.8923, 0.3036], ["H", "2i", 0.1935, 0.9731, 0.6017], ["H", "2i", 0.2293, 0.4473, 0.7929], ["H", "2i", 0.3207, 0.219, 0.0692], ["H", "2i", 0.2824, 0.0001, 0.1175], ["H", "2i", 0.432, 0.4464, 0.6378], ["N", "2i", 0.0642, 0.994, 0.6842], ["N", "2i", 0.023, 0.7001, 0.7482], ["N", "2i", 0.2397, 0.1226, 0.1373], ["N", "2i", 0.3092, 0.5076, 0.703], ["S", "2i", 0.3385, 0.7412, 0.5052], ["Br", "2i", 0.2758, 0.6993, 0.1033]], "relaxed_in": "r²SCAN+rVV10", "starting_structure": "a measured one from the Crystallography Open Database"}, "values": {"conductivity_W_per_m_K": null}, "ground_state": {"method": "r²SCAN+rVV10", "program": "dft", "energy_above_hull_meV_per_atom": 52, "magnetic_order": "none"}, "notes_on_the_results": {"notes": ["The conductivity isn't settled, since the calculation gives its phonons a mean width of 54.3% of their frequencies, counting none as over 100%, which is too wide for the method, whose limit is 8%. That width may be the method's error, since the crystal has stiff bonds, with phonons up to 3555 cm⁻¹, and where such bonds swing, as in a molecular ion, this method can overstate four-phonon scattering. Without four-phonon scattering, whose calculated rates are unsure once they are so high, the mean width would be 7.3%. The fitted force constants give no imaginary phonon.", "Much of the heat would pass by tunnelling between modes, which this method overestimates in a crystal of weakly bound layers, chains or molecules. The solution itself came to 1.79 W/(m K), as a mean over directions. That and the figures below may be far off, and count as no values. In our tests, crystals that were too anharmonic mostly came out at 0.4 to 0.9 times their measured conductivities, but CuI at 4 times. The force constants were fitted to the forces in 142 randomly displaced supercells, with Born charges found by perturbation theory with r²SCAN.", "By direction, the solution came to 1.42 W/(m K) along a, 2.50 along b and 1.82 along c, and its principal values are 0.23, 2.48 and 2.66. The lowest lies 37° from the normal to b and c. The lowest isn't settled, since much of it is tunnelling between modes, which this method overestimates across weakly bound layers or chains. The middle principal value, 2.48, may be too high, since 97% of it is tunnelling between modes, which this method overestimates across weakly bound chains or molecules.", "The heat capacity is 1.71 MJ/(m³ K). In displacements as large as classical thermal motion's, the cubic forces are 14% of the harmonic ones. The strongest bonds set that figure, which says little of a loosely held atom. Over all the modes, most of which carry little heat, the phonons' widths are on average 54.3% of their frequencies, and would be 7.3% without four-phonon scattering. Four-phonon collisions make 60% of the scattering of those that carry the heat.", "Half of the heat is carried by phonons below 34 cm⁻¹, and nine tenths below 98, in a spectrum that reaches 3555 and whose widest gap runs from 1724 to 3275. Half is carried by free paths of over 1.1 nm, in modes that hold 0.99% of the heat capacity. Half is carried by phonons that are faster than 1.7 km/s, and half by those that live longer than 0.68 ps. These medians follow whichever modes still carry the heat, so more scattering can raise them.", "By frequency, in steps of 20 cm⁻¹ from zero, the shares of the heat are 21, 36, 15, 11, 8 and 5%, with 5% above 120. By branch, counted from the lowest at each wavevector, the first 6 carry 31, 20, 13, 4, 6 and 3%, and the other 84 together 23%.", "These are the 8 modes with the largest shares of the heat on this mesh of 225 wavevectors, each with its number of equivalent wavevectors, its frequency, speed and lifetime, and their joint share: branch 1 at q = (1/9, 0, 1/5), ×2, 12 cm⁻¹, 2.1 km/s, 6.5 ps, 5.5%; branch 2 at q = (0, 0, 1/5), ×2, 14 cm⁻¹, 2.7 km/s, 2.7 ps, 4.2%; branch 3 at q = (0, 0, 1/5), ×2, 22 cm⁻¹, 3.1 km/s, 2.1 ps, 4.1%; branch 1 at q = (1/9, 0, 0), ×2, 16 cm⁻¹, 2.0 km/s, 3.9 ps, 3.9%; branch 2 at q = (1/9, 0, −1/5), ×2, 22 cm⁻¹, 2.5 km/s, 2.0 ps, 2.7%; branch 3 at q = (0, 1/5, 0), ×2, 33 cm⁻¹, 3.4 km/s, 0.81 ps, 2.6%; branch 1 at q = (2/9, 0, 1/5), ×2, 29 cm⁻¹, 2.8 km/s, 2.0 ps, 2.4%; branch 2 at q = (1/9, 0, 1/5), ×2, 20 cm⁻¹, 1.7 km/s, 3.1 ps, 1.9%. The modes nearest Γ also stand for the longer waves that the mesh misses, so their shares, and those of the lowest frequencies, depend on the mesh. The four-phonon rates are sampled at random, so the lifetime and share of a mode that is scattered mostly that way can be far off.", "It would be 14% higher without four-phonon scattering, the same with one isotope of each element, and the same by relaxation times, which treat every collision as resisting the flow. Tunnelling between modes gives 95% of it, or 1.7 W/(m K), which is left out of the shares of the heat above. In grains of 100 nm, whose walls scatter every phonon, it is 1.78 W/(m K), or 99% as much. That includes 1.7 W/(m K) of tunnelling, which was calculated again with the walls' scattering added to the modes' widths. Of the heat in those grains, tunnelling aside, half is carried below 35 cm⁻¹ and nine tenths below 99, and the lowest three branches carry 63%. Tunnelling isn't calculated again for the mean values without four-phonon scattering and with one isotope of each element, but is held at 1.7 W/(m K).", "By the fitted force constants, the lowest optical mode at Γ is 43 cm⁻¹, with 72% of its kinetic energy on Br and 17% on N; and the lowest mode of the waves that double the cell, at q = (1/2, 1/2, 0), is 21 cm⁻¹, with 53% of its kinetic energy on Br and 24% on N. Under 40 cm⁻¹ the fit can be off by tens of cm⁻¹, and can hide a weak instability. A mode can be low because its atoms are heavy, so these shares needn't show which atom is held most loosely.", "At 300 K its phonons are strongly damped. Heat then also shifts their frequencies, which is left out, and can change the value by a third or more. The widths and the four-phonon share may be too high, and the conductivity too low, since the crystal has stiff bonds, with phonons up to 3555 cm⁻¹, and where such bonds swing, as in a molecular ion, this method can overstate four-phonon scattering. Hydrogen's zero-point motion is large, and its effect on the force constants is left out. In our test, r²SCAN gave LiH 1.5 times its measured conductivity, and NaH 3 times a pressed pellet's.", "In its harmonic spectrum, by frozen waves, a mode at Γ or on the zone's boundary is too soft, beside the calculation's noise, to be sure of its frequency or that it's real.", "The remaining notes are on the crystal's structure and ground state.", "Its volume ends 6% smaller and its cell's a ends 6% shorter than in the measured structure from which it began. The calculation leaves out thermal and zero-point expansion."]}, "run_times": {"this_property": ["Drawing of randomly displaced supercells: 7 s on 4 vCPUs (AMD EPYC).", "r²SCAN+rVV10 single point, 146 runs: from 5 s (90 atoms, 4 k-points) to 31 s (150 atoms, 4 k-points) on 16 vCPUs, summing to 32 min.", "r²SCAN DFPT permittivity and Born charges with their ground state (30 atoms, 30 k-points, further k-points of its own for the field's response): 16 s on 16 vCPUs (Intel Xeon).", "phono3py and FourPhonon, phonon Boltzmann transport with three-phonon scattering and randomly sampled four-phonon processes, after a fit of force constants to given forces (30 atoms, 225 three-phonon q-points): 23 min on 32 vCPUs (AMD EPYC).", "Together these used 21 vCPU-hours."]}}